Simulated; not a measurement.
{"formula": "Mg5I2O12", "space_group": "P1", "property": "electric field gradients and quadrupole couplings", "method": {"name": "r²SCAN", "program": "dft", "known_error": "In our tests on 74 crystals, 83 quadrupole couplings of various elements lay typically 10% from the measured ones, and within 25% four times in five, though small ones can be far off."}, "notes": ["The gradients are for atoms at rest. Vzz is the tensor's principal value of largest size. A coupling is the size of eQVzz/h, for the isotope's tabulated quadrupole moment Q (Stone, IAEA, INDC(NDS)-0833, 2021). A site's number counts its element's sites in the structure's order.", "Spin–orbit coupling is left out, which can move the gradients at and beside I. In our tests it moved some heavy elements' by next to nothing, and Bi's in Bi₂Se₃ by over half.", "The remaining notes are on the crystal's structure and ground state.", "The gap in r²SCAN is typically 20 to 30% too narrow, by our tests."], "caution": "Some of these results are doubtful; see the notes after them.", "values": {"sites": {"Mg1": {"Vzz_1e21_V_per_m2": 1.24, "asymmetry": 0.68, "isotope": "25Mg", "quadrupole_coupling_size_MHz": 5.97, "highest_NQR_line_MHz": 1.66}, "Mg2": {"Vzz_1e21_V_per_m2": -1.25, "asymmetry": 0.77, "isotope": "25Mg", "quadrupole_coupling_size_MHz": 6.02, "highest_NQR_line_MHz": 1.65}, "Mg3": {"Vzz_1e21_V_per_m2": 1.7, "asymmetry": 0.33, "isotope": "25Mg", "quadrupole_coupling_size_MHz": 8.2, "highest_NQR_line_MHz": 2.41}, "Mg4": {"Vzz_1e21_V_per_m2": -1.59, "asymmetry": 0.99, "isotope": "25Mg", "quadrupole_coupling_size_MHz": 7.65, "highest_NQR_line_MHz": 2.03}, "Mg5": {"Vzz_1e21_V_per_m2": -1.56, "asymmetry": 0.55, "isotope": "25Mg", "quadrupole_coupling_size_MHz": 7.52, "highest_NQR_line_MHz": 2.14}, "I1": {"Vzz_1e21_V_per_m2": 5.95, "asymmetry": 0.83, "Vzz_axis": "towards a neighbouring O", "isotope": "127I", "quadrupole_coupling_size_MHz": 98.9, "highest_NQR_line_MHz": 26.9}, "I2": {"Vzz_1e21_V_per_m2": 5.03, "asymmetry": 0.22, "Vzz_axis": "towards a neighbouring O", "isotope": "127I", "quadrupole_coupling_size_MHz": 83.7, "highest_NQR_line_MHz": 24.9}, "O1": {"Vzz_1e21_V_per_m2": 13.2, "asymmetry": 0.19, "isotope": "17O", "quadrupole_coupling_size_MHz": 8.15, "highest_NQR_line_MHz": 2.43}, "O2": {"Vzz_1e21_V_per_m2": 15.0, "asymmetry": 0.22, "isotope": "17O", "quadrupole_coupling_size_MHz": 9.3, "highest_NQR_line_MHz": 2.76}, "O3": {"Vzz_1e21_V_per_m2": 15.0, "asymmetry": 0.23, "isotope": "17O", "quadrupole_coupling_size_MHz": 9.27, "highest_NQR_line_MHz": 2.75}, "O4": {"Vzz_1e21_V_per_m2": 13.9, "asymmetry": 0.18, "isotope": "17O", "quadrupole_coupling_size_MHz": 8.62, "highest_NQR_line_MHz": 2.57}, "O5": {"Vzz_1e21_V_per_m2": 14.7, "asymmetry": 0.25, "isotope": "17O", "quadrupole_coupling_size_MHz": 9.12, "highest_NQR_line_MHz": 2.7}, "O6": {"Vzz_1e21_V_per_m2": 13.0, "asymmetry": 0.07, "isotope": "17O", "quadrupole_coupling_size_MHz": 8.07, "highest_NQR_line_MHz": 2.42}, "O7": {"Vzz_1e21_V_per_m2": 15.8, "asymmetry": 0.22, "isotope": "17O", "quadrupole_coupling_size_MHz": 9.77, "highest_NQR_line_MHz": 2.9}, "O8": {"Vzz_1e21_V_per_m2": 13.5, "asymmetry": 0.08, "isotope": "17O", "quadrupole_coupling_size_MHz": 8.34, "highest_NQR_line_MHz": 2.5}, "O9": {"Vzz_1e21_V_per_m2": 12.8, "asymmetry": 0.08, "isotope": "17O", "quadrupole_coupling_size_MHz": 7.94, "highest_NQR_line_MHz": 2.38}, "O10": {"Vzz_1e21_V_per_m2": 14.3, "asymmetry": 0.1, "isotope": "17O", "quadrupole_coupling_size_MHz": 8.84, "highest_NQR_line_MHz": 2.65}, "O11": {"Vzz_1e21_V_per_m2": 14.8, "asymmetry": 0.19, "isotope": "17O", "quadrupole_coupling_size_MHz": 9.15, "highest_NQR_line_MHz": 2.72}, "O12": {"Vzz_1e21_V_per_m2": 14.9, "asymmetry": 0.3, "isotope": "17O", "quadrupole_coupling_size_MHz": 9.23, "highest_NQR_line_MHz": 2.72}}}, "structure": {"cell": {"a": 5.104, "b": 5.281, "c": 7.581, "alpha": 90.16, "beta": 89.24, "gamma": 89.84}, "sites": [["Mg", "1a", 0, 0, 0], ["Mg", "1a", 0.005, 0.4451, 0.7536], ["Mg", "1a", 0.4949, 0.3875, 0.5045], ["Mg", "1a", 0.5153, 0.9441, 0.2896], ["Mg", "1a", 0.5297, 0.4927, 0.0312], ["I", "1a", 0.0169, 0.4519, 0.2823], ["I", "1a", 0.5034, 0.9299, 0.7758], ["O", "1a", 0.1409, 0.3731, 0.05], ["O", "1a", 0.1956, 0.1076, 0.7527], ["O", "1a", 0.2003, 0.1747, 0.3637], ["O", "1a", 0.3244, 0.6282, 0.3279], ["O", "1a", 0.36, 0.6147, 0.7105], ["O", "1a", 0.38, 0.8621, 0.0124], ["O", "1a", 0.6119, 0.0166, 0.552], ["O", "1a", 0.6913, 0.215, 0.8646], ["O", "1a", 0.7124, 0.2656, 0.223], ["O", "1a", 0.7978, 0.7399, 0.8462], ["O", "1a", 0.8435, 0.7387, 0.1942], ["O", "1a", 0.8698, 0.5048, 0.5053]], "relaxed_in": "r²SCAN", "starting_structure": "a guess, made by putting other elements into another crystal's structure, and relaxing or resizing it with learned potentials"}, "ground_state": {"method": "r²SCAN", "program": "dft", "energy_above_hull_meV_per_atom": 0, "magnetic_order": "none"}, "notes_on_the_results": {"notes": ["By Löwdin's projections, I1's p orbital along the axis of Vzz holds 0.82 electrons, and the two across it 0.83 each on average; I2's p orbital along the axis of Vzz holds 0.83 electrons, and the two across it 0.82 each on average. These counts move charge from anions to cations, so they compare only between sites with like neighbours, and to about 0.03 electron. In our tests an imbalance of under 0.2 electron followed the gradient poorly.", "Where the asymmetry is near 1, Vzz's sign and axis say little."]}, "run_times": {"this_property": ["r²SCAN single point with electric field gradients (19 atoms, 192 k-points): 16 s on 16 vCPUs (Intel Xeon).", "r²SCAN single point (19 atoms, 192 k-points): 30 s on 16 vCPUs (Intel Xeon).", "Together these used 12 vCPU-minutes."]}}